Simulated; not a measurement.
{"formula": "MgHf2Co3", "space_group": "P4/mmm", "property": "magnetocrystalline anisotropy and orbital moments", "method": {"name": "r²SCAN with spin–orbit coupling, in the projected form, by second variation, summed by tetrahedra", "program": "dft", "known_error": "On 20 ferromagnetic metals in our tests, given their measured structures and orders, it had the measured easy direction for 16 and the anisotropy constant within a factor of two for 10, but another order can reverse its sign. r²SCAN has no unique form for spins that can tilt. On 60 random magnets with small cells, in the DFT code but with smearing, older PAW data and coarser k-meshes, the spin–orbit part in its multicollinear form, which we trust less, differed from the projected form's by a median of 21%, and had the other sign for 6. In the projected form, second variation came within 10% of self-consistent runs for 56 of the 58 of those that had both."}, "notes": ["With so heavy an element, second variation can be a third off a self-consistent result.", "The anisotropy is for 0 K, and includes the dipolar energy. We haven't tested the orbital moments against measurements.", "The remaining notes are on the crystal's structure and ground state.", "r²SCAN puts the magnetic metals Cr, Fe and Co too low in energy beside many of their compounds, so one that has been made can seem unstable, most of all where that element is among its competing phases.", "r²SCAN can give a metal moments that are too large, or that the real one lacks, and can choose the wrong order."], "structure": {"cell": {"a": 3.154, "c": 9.293}, "sites": [["Mg", "1a", 0, 0, 0], ["Hf", "2g", 0, 0, 0.3265], ["Co", "1d", 0.5, 0.5, 0.5], ["Co", "2h", 0.5, 0.5, 0.1739]], "relaxed_in": "r²SCAN", "starting_structure": "a calculated one from the Alexandria database"}, "values": {"anisotropy_constant_MJ_per_m3": 3.27, "anisotropy_energy_meV_per_magnetic_atom": 0.63, "easy_axis": "c", "direction_is_clear_of_the_k_point_error": true, "orbital_moments_μB": {"spins along c": {"Hf": -0.016, "Co1": 0.056, "Co2": 0.051}, "spins along a": {"Hf": -0.007, "Co1": 0.066, "Co2": 0.054}}}, "ground_state": {"method": "r²SCAN", "program": "dft", "energy_above_hull_meV_per_atom": 52, "magnetic_order": "antiferromagnetic"}, "notes_on_the_results": {"notes": ["In the calculated order, spins are opposed in all of the Co1–Co2 pairs at 3.03 Å and in none of the Co1–Co1 pairs at 3.15 Å. An element's sites are numbered as they come in the structure. The real crystal's pattern can be another.", "Spin–orbit coupling is added to the collinear state by second variation. In r²SCAN the spin moments within atomic spheres are Hf ±0.08, Co1 ±1.44, Co2 ±1.29 μB.", "The easy axis is c. Spins at right angles to it, along a, cost 0.63 meV per magnetic atom more, so K = 3.27 MJ/m³, to within about 0.03 from the k-points and how they are summed.", "In meV per magnetic atom, the energy along a less that along c is made of +0.63 from spin–orbit coupling in second variation with smearing, +0.01 from removing the smearing and −0.01 from the dipolar fields between the atoms (without a sample's shape). Half the change in each element's spin–orbit energy is Mg +0.00, Hf +0.60, Co −0.05. That splits what two elements cause together equally between them, and would add up to the first part if second order were exact.", "Orbital moments are means over a site's atoms, projected on orthogonalised (Löwdin) atomic orbitals, in second variation, and positive where parallel to the atom's spin.", "The dipolar part is summed over the spin density of the run without spin–orbit coupling. It leaves out each atom's field on itself, taking an atom to be all the points that lie nearest to it.", "In its projected form, r²SCAN sees the spin density only along the direction that is being tested, so a tilt of the spins away from that direction has no exchange field.", "The finest k-mesh has 1,568 points. The directions' energies are summed on it by tetrahedra, which have no smearing but converge more slowly with the k-mesh. The density, the spin and orbital moments and the elements' shares have a Gaussian smearing of 0.1 eV. The PAW data and the cutoff, of 561 eV, are the defaults of the DFT code."]}, "run_times": {"this_property": ["r²SCAN single point (12 atoms, 196 k-points, spin-polarised): 26 s on 4 vCPUs (Intel Xeon).", "NumPy and SciPy, dipolar sum over the spin density: 5 s on 4 vCPUs (Intel Xeon).", "r²SCAN single point with force-theorem magnetic anisotropy, continued from the converged state, 2 runs (12 atoms, 196 k-points, spin-polarised): 2.8 min and 9.4 min (1,568-point k-mesh for the non-self-consistent bands) on 4 vCPUs (Intel Xeon).", "Together these used 51 vCPU-minutes."]}}